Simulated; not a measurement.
{"material": "amorphous Co₈₂Zr₇B₆P₅", "nominal_atomic_percent": {"B": 6.0, "Co": 82.0, "P": 5.0, "Zr": 7.0}, "how_its_cells_were_made": "The learned potential PET-OMat-S 1.0 cooled 4 melts of about 100 atoms (starting temperature 2600 to 2800 K) at 72 to 77 K/ps, with its pressure corrected to DFT's, to 45% of their starting temperature, and then to 300 K in a few ps. VASP, in r²SCAN at one k-point, with collinear spin from a ferromagnetic start, then relaxed each glass's atoms and volume at 0 K. So fast a quench leaves more disorder than a real glass has, and the composition may really crystallise or unmix.", "cell": "Number 3 of 4. One cell's values scatter about the glass's.", "atoms_in_the_cell": {"B": 6, "Co": 81, "P": 5, "Zr": 7}, "structure": {"method": "A learned potential's quench, relaxed in r²SCAN by VASP.", "cubic_cell_side_angstrom": 10.397, "positions_angstrom": {"B": [[6.29, 10.32, 9.81], [10.35, 6.22, 0.12], [7.05, 6.66, 0.69], [4.56, 4.23, 4.89], [8.25, 2.37, 3.93], [3.1, 0.43, 2.08]], "Co": [[5.29, 0.69, 4.84], [1.28, 1.12, 1.28], [8.63, 9.49, 10.34], [6.3, 0.76, 7.97], [0.9, 2.24, 4.99], [0.56, 4.08, 6.88], [0.08, 9.27, 1.73], [4.35, 9.83, 6.59], [9.22, 0.79, 1.74], [0.69, 6.97, 1.9], [7.12, 8.99, 8.42], [7.45, 6.37, 4.93], [6.36, 4.41, 5.83], [8.21, 9.19, 2.54], [7.22, 0.74, 3.62], [5.61, 9.54, 2.63], [4.29, 7.56, 2.99], [1.75, 9.44, 5.66], [10.16, 8.3, 4.16], [7.34, 1.98, 5.97], [2.44, 2.07, 3.23], [3.6, 4.51, 0.49], [8.51, 5.82, 9.95], [3.57, 7.79, 5.49], [2.32, 4.85, 8.21], [0.14, 4.47, 9.4], [1.79, 5.98, 6.08], [3.49, 2.12, 0.82], [9.03, 6.53, 3.2], [1.98, 7.77, 3.81], [2.32, 9.99, 10.02], [0.3, 9.21, 7.94], [6.12, 2.96, 4.0], [3.73, 7.78, 0.29], [8.91, 7.46, 1.11], [9.99, 2.55, 0.41], [8.33, 4.37, 3.87], [0.02, 0.45, 9.67], [9.43, 2.47, 8.05], [3.5, 9.85, 3.87], [0.6, 1.14, 6.99], [4.25, 5.98, 9.18], [8.76, 8.08, 6.61], [8.05, 1.37, 9.78], [2.78, 6.09, 2.04], [4.02, 5.31, 6.66], [5.65, 5.44, 3.64], [8.74, 0.22, 7.73], [2.61, 3.69, 5.44], [5.17, 6.16, 1.22], [3.36, 5.81, 4.36], [7.4, 5.17, 1.89], [6.4, 4.52, 10.15], [6.39, 8.57, 0.53], [5.61, 8.6, 4.68], [2.49, 0.12, 7.77], [1.2, 10.4, 3.46], [9.71, 4.73, 1.52], [6.99, 9.94, 6.14], [6.92, 0.46, 1.29], [0.15, 6.56, 8.16], [1.54, 3.69, 1.29], [6.35, 6.84, 9.27], [2.78, 1.06, 5.46], [0.73, 8.22, 10.12], [6.87, 2.98, 8.19], [5.5, 3.67, 1.75], [4.8, 9.03, 8.92], [9.32, 3.18, 5.56], [4.97, 1.42, 2.53], [5.83, 2.08, 0.01], [6.73, 7.36, 2.71], [3.65, 3.92, 2.97], [9.77, 5.92, 5.52], [7.78, 2.78, 1.79], [2.42, 8.91, 1.79], [4.34, 3.42, 9.03], [4.24, 0.98, 9.01], [10.13, 2.55, 2.94], [1.9, 6.02, 10.2], [4.48, 10.16, 0.68]], "P": [[7.85, 8.48, 4.61], [8.77, 7.72, 8.87], [5.74, 4.85, 7.94], [8.38, 3.63, 9.75], [0.51, 7.74, 6.2]], "Zr": [[4.59, 2.46, 6.64], [8.35, 5.16, 7.43], [1.79, 2.45, 9.09], [2.66, 7.71, 8.02], [0.87, 4.83, 3.75], [9.42, 0.27, 5.03], [5.87, 7.29, 6.81]]}}, "density": {"method": "The volume that VASP's r²SCAN gave after the learned potential's quench.", "known_error": "Against 31 measured amorphous metals it was 3% high on average, and its root-mean-square error in a change was 9%.", "g_per_cm3": 8.32}}